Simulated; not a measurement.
{"material": "amorphous Hf₅₄Ti₂₄Zr₂₂ oxide", "nominal_atomic_percent": {"Hf": 18.0, "O": 66.67, "Ti": 8.0, "Zr": 7.33}, "how_its_cells_were_made": "The learned potential PET-MAD-S 1.6 cooled 6 melts of about 100 atoms (starting temperature 4200 to 4500 K) at 91 to 99 K/ps, with its pressure corrected to DFT's, to 45% of their starting temperature, and then to 300 K in a few ps. VASP, in r²SCAN+rVV10 without spin, then relaxed each glass's atoms and volume at 0 K. Springs kept the hot anions from pairing. So fast a quench leaves more disorder than a real glass has, and the composition may really crystallise or unmix.", "cell": "Number 5 of 6. One cell's values scatter about the glass's.", "atoms_in_the_cell": {"Hf": 18, "O": 68, "Ti": 8, "Zr": 8}, "structure": {"method": "A learned potential's quench, last relaxed in r²SCAN+rVV10 by our DFT code.", "cubic_cell_side_angstrom": 10.648, "positions_angstrom": {"Hf": [[1.29, 6.98, 9.51], [3.99, 2.03, 5.99], [6.04, 3.64, 8.21], [7.36, 0.65, 7.05], [3.64, 5.56, 7.91], [10.25, 2.14, 4.72], [3.74, 9.29, 0.69], [10.01, 1.47, 1.6], [4.0, 9.19, 7.83], [9.17, 4.05, 7.53], [9.13, 5.8, 5.11], [7.26, 1.44, 3.78], [2.04, 3.61, 1.54], [3.74, 1.53, 9.37], [2.2, 0.77, 3.48], [1.84, 4.69, 4.87], [6.96, 6.88, 7.24], [7.85, 4.35, 2.16]], "O": [[4.41, 0.77, 0.5], [5.59, 2.36, 9.65], [9.4, 4.91, 0.99], [7.99, 4.4, 5.93], [5.76, 10.25, 8.02], [1.31, 4.95, 2.9], [5.45, 2.28, 4.37], [5.62, 7.87, 8.5], [4.93, 5.16, 9.43], [3.97, 3.43, 7.66], [5.95, 2.1, 6.85], [10.52, 2.66, 8.49], [0.49, 6.31, 4.9], [0.73, 10.51, 2.12], [8.33, 8.68, 3.66], [0.76, 7.34, 7.49], [3.96, 4.33, 4.44], [6.03, 9.47, 0.3], [10.02, 5.11, 9.07], [10.51, 4.01, 5.74], [3.63, 0.36, 4.83], [0.31, 2.99, 0.58], [4.44, 7.47, 0.83], [3.29, 2.3, 2.6], [8.8, 2.91, 3.22], [6.41, 2.68, 2.09], [5.45, 5.49, 6.76], [7.02, 4.71, 0.32], [8.54, 1.67, 5.63], [7.98, 2.57, 8.24], [1.7, 8.82, 4.18], [6.82, 0.16, 2.32], [2.11, 2.68, 5.26], [9.35, 0.13, 7.81], [0.66, 0.47, 4.83], [3.95, 4.43, 1.51], [8.76, 9.49, 1.16], [1.95, 8.3, 0.39], [10.33, 8.74, 5.69], [9.05, 5.75, 3.14], [3.52, 0.75, 7.46], [1.86, 5.05, 8.61], [7.21, 6.77, 5.12], [6.05, 5.12, 2.97], [2.75, 6.0, 6.09], [1.34, 5.35, 0.4], [7.57, 0.25, 9.45], [2.47, 2.85, 10.14], [3.35, 9.94, 2.52], [6.7, 10.63, 5.16], [3.26, 10.05, 9.49], [3.72, 6.98, 3.79], [5.83, 8.62, 3.34], [3.13, 7.39, 8.69], [5.27, 8.11, 5.79], [10.46, 0.49, 10.45], [2.88, 8.75, 6.28], [8.43, 1.96, 0.42], [7.23, 7.13, 1.05], [7.68, 8.92, 6.77], [0.17, 8.82, 9.25], [9.25, 0.59, 3.37], [10.17, 7.08, 0.2], [7.5, 5.2, 8.44], [9.03, 6.63, 6.97], [0.01, 7.86, 2.44], [8.13, 7.87, 9.06], [0.77, 2.33, 2.94]], "Ti": [[6.75, 9.16, 9.29], [6.91, 8.78, 4.88], [4.81, 3.37, 2.99], [9.29, 1.28, 9.28], [0.81, 3.85, 9.61], [10.63, 6.1, 1.89], [7.29, 8.78, 1.95], [1.38, 7.7, 5.79]], "Zr": [[10.35, 9.45, 3.79], [3.8, 8.91, 4.3], [5.24, 5.75, 0.71], [9.69, 8.6, 7.61], [5.15, 6.05, 4.68], [6.45, 1.06, 0.52], [8.44, 6.03, 10.2], [0.06, 9.13, 0.6]]}}, "density": {"method": "The volume that VASP's r²SCAN+rVV10 gave after the learned potential's quench.", "known_error": "It was 4% from the measured density (root mean square) in 45 oxide glasses and dense films.", "g_per_cm3": 7.45}, "thermal_conductivity": {"method": "Calculated by the harmonic theory of Allen and Feldman, in r²SCAN+rVV10 without spin, by our plane-wave PAW DFT code. That relaxed the cell's atoms again at its volume, to 0.003 eV/Å, and found its force constants by perturbation theory, at 500 eV and Γ. They were interpolated to 4×4×4 wavevectors, with the long-ranged forces of the Born charges. A mode's diffusivity sums its couplings to the others by the heat flux, and we gave that sum's delta function a Gaussian's standard deviation of 1.2 meV, which is four spacings of the lower half of the modes. The modes have Bose–Einstein statistics, and the structure is frozen at every temperature. Anharmonicity, the long free paths of sound waves, any electrons' heat and a film's interfaces are left out.", "known_error": "It usually reads low, and it failed its check on films. For about 55 bulk oxide glasses at room temperature, it gave a median 0.8 of the measured value, and 0.65 to 1.1 for eight in ten. About a quarter of those were measured as diffusivities, which we multiplied by our own heat capacities. For 19 oxide and nitride films the median was 0.8 too, but that range was 0.5 to 1.6, and it predicted the changes between one laboratory's films no better than assuming none. In–Zn and In–Ga–Zn oxides read 0.45 to 0.75, and no oxide of Hf or Zr could be checked. Other temperatures are nearly unchecked, and the cold values can be much lower still, as Si₃N₄'s was at 100 K.", "at_300_k_w_per_m_k": 0.905, "along_x_y_and_z_at_300_k_w_per_m_k": [0.919, 0.875, 0.921], "by_temperature_w_per_m_k": {"100 K": 0.403, "150 K": 0.586, "200 K": 0.727, "250 K": 0.831, "300 K": 0.905, "400 K": 0.997, "500 K": 1.05, "600 K": 1.08}}, "dielectric_response": {"method": "Perturbation theory in r²SCAN+rVV10 by our DFT code, on a shifted 2×2×2 mesh, with the ions' part from the harmonic modes at Γ. One soft mode can dominate that part in a cell.", "known_error": "These weren't themselves checked against measurements. In 356 oxide cells both constants were a median 2% above those of a method in VASP, whose static constant erred by about 25% against measured oxides. That one was 1.6 to 1.8 times too high for five of nine films with much La or Zr, and only 0.4 to 0.6 of the four highest measured constants, those of Nb₂O₅, SrTa₂O₆, LaLuO₃ and a bismuth borate.", "electronic_dielectric_constant": 4.83, "static_dielectric_constant": 22.6, "mean_born_charges_e": {"Hf": 5.11, "O": -2.56, "Ti": 5.0, "Zr": 5.23}}, "run_times": ["r²SCAN+rVV10 relaxation, perturbation theory with a field and Allen–Feldman sums in our DFT code (102 atoms): 756 s on 16 vCPUs (AMD EPYC)."]}